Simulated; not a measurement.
{"formula": "LaVSi3", "space_group": "P6_3/mmc", "property": "magnetic ordering temperature, exchange couplings and magnons", "method": {"name": "r²SCAN linear response, with a classical Monte Carlo", "program": "The DFT code and UppASD 6.0.2"}, "notes": ["The spins are turned slightly, with all the electrons free to relax, and the energy is mapped on E = −Σ J e·e over pairs of unit vectors, so a positive J favours parallel spins.", "The Curie–Weiss temperature is much rougher than an ordering temperature, and can have the wrong sign where couplings compete.", "A coupling's neighbours are the number of such pairs that an atom of its first site has, on average."], "caution": "Some of these results are doubtful; see the notes after them.", "structure": {"cell": {"a": 6.089, "c": 5.701}, "sites": [["La", "2c", "1/3", "2/3", 0.25], ["V", "2a", 0, 0, 0], ["Si", "6h", 0.7998, 0.5996, 0.25]], "relaxed_in": "r²SCAN", "starting_structure": "a calculated one from the Alexandria database"}, "values": {"neel_temperature_K": 569, "mean_field_temperature_K": 951, "curie_weiss_temperature_K": -219, "model_keeps_the_order": true, "magnon_bandwidth_meV": 453, "fastest_magnon_speed_km_per_s": 140, "slowest_magnon_speed_km_per_s": 96, "mean_spins_with_what_they_induce_μB": {"V": 1.26}, "chief_couplings": [{"pair": "V–V", "distance_Å": 2.85, "neighbours": 2, "spins": "opposed", "J_meV": -87.8}, {"pair": "V–V", "distance_Å": 5.7, "neighbours": 2, "spins": "parallel", "J_meV": 4.3}, {"pair": "V–V", "distance_Å": 6.09, "neighbours": 6, "spins": "parallel", "J_meV": 12.2}, {"pair": "V–V", "distance_Å": 6.72, "neighbours": 12, "spins": "opposed", "J_meV": 1.2}, {"pair": "V–V", "distance_Å": 10.93, "neighbours": 12, "spins": "opposed", "J_meV": 1.2}]}, "ground_state": {"method": "r²SCAN", "program": "dft", "energy_above_hull_meV_per_atom": 29, "magnetic_order": "antiferromagnetic"}, "notes_on_the_results": {"notes": ["The state that began with all its spins parallel has lost its moments, and lies 71 meV per spin above this order in r²SCAN, which is far less than parallel spins do in the model. So its spins don't follow the model, and none of these values can be relied on.", "In this calculation it is a metal.", "All of one atom's couplings add up to: V +246 meV. In such a sum each counts as positive where it favours this order. The model fades them out between 12 and 24 Å, and each sum is of the faded ones, though the chief couplings are given whole. In the model, parallel spins lie 151 meV per spin above this order, with the structure held.", "In the model this order is stable against every small turn, so no spiral, canting or other order lies lower.", "The magnons are from linear spin-wave theory without anisotropy. The higher magnons would be broadened by the electrons' spin flips.", "The response is on a k-mesh of 576 points, with a smearing of 0.1 eV.", "A metal's distant couplings converge slowly. In our test on 142 metals of up to 16 atoms, by the force theorem, a k-mesh 1.5 times as fine, with the couplings faded out by 36 Å, changed the mean-field temperature by a median 1%. It changed those stiffnesses and magnon speeds that we would give as values by a median 3%, and one in ten by over 14%, and it reversed the order's stability against small turns in 9 of the metals.", "The remaining notes are on the crystal's structure and ground state.", "Only some starts reach its moments, and DFT often gives such a metal moments that the real one lacks, so this one's may not be real."]}, "run_times": {"this_property": ["r²SCAN single point (10 atoms, 5×5×5 k-mesh, spin-polarised, light settings): 10 s on 4 vCPUs (AMD EPYC).", "r²SCAN single point with exchange couplings (10 atoms, 576 k-points, spin-polarised): 11 min on 4 vCPUs (Intel Xeon).", "UppASD, classical Heisenberg Monte Carlo temperature scan with the model's ground state and spin waves (2 spins and 658 couplings per cell, supercells of some thousands of spins): 4.8 min on 2 vCPUs (AMD EPYC).", "Together these used 54 vCPU-minutes."]}}